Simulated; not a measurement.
{"title": "Electromigration barriers: the Si vacancy on reconstructed ZrSi2(130)", "crystal": {"formula": "ZrSi2", "structure": "C49", "space group": "Cmcm (63)", "r²SCAN conventional cell's edges in Å, and its angles": [3.688, 14.866, 3.666, 90.0, 90.0, 90.0]}, "face": "A bare cut that is reconstructed in two of its own cells, with periods of 10.0 and 7.3 Å, at 68° and 0° to [001]. That is the lowest such form that was found, 0.04 J/m² under the relaxed ideal cut in r²SCAN, without spin. The learned potentials PET-MAD and PET-OMat, and our earlier runs of defects on this face, proposed such forms, and DFT relaxed the likely ones. A wider reconstruction, or another cut or composition, may be lower still. It has Si outermost. The face was chosen before that search, among relaxed ideal cuts. Of this plane's 4 cuts this was the lowest in r²SCAN, at the exact composition. Those cuts are all between whole layers. A face with only part of its top layer wasn't among them, and can be lower.", "method": "Plane-wave PAW DFT, in a periodic slab of 114 atoms, 8.5 Å thick, with its lowest layers held, about 15 Å of vacuum and a dipole correction, at the perfect crystal's lattice at 0 K, with no spin–orbit coupling or zero-point energy. The learned potential PET-MAD proposed the starting structures, and gives none of the values. Structures and vibrations are r²SCAN's, without spin, with 0.25 eV of Gaussian smearing and k-points about 0.22 Å⁻¹ apart. Energies are single points on an interpolated mesh that is twice as fine, extrapolated from 0.15 eV of smearing to none, each with a search for lower electronic and magnetic states at 0.34 Å⁻¹. PBEsol and RPBE take those structures, scaled to their own volumes of the crystal. The smooth cutoff's middle is 360 eV in r²SCAN and 360 eV in the others. The vibrations of form 2 and the saddle of hop 1 were run separately, in 16 minutes on an H100, and aren't among its listed runs.", "lab_check": "This method missed its lab check. The main method differed from 11 measured barriers of a metal's own adatom, on faces of Al, Cu, Ir, Rh and W, by 22% on average (9 too high), and gave no value for 1 more. Our limit for passing is 20%. Vacancies, formation energies and compounds' faces are unchecked.", "our_tests": "In r²SCAN, on pure metals, larger slabs moved 47 defects' easiest barriers on average by 5% of their mean size (0.29 eV at most, and 8 by over 10%), their formation energies by 10% (0.22 eV, and 22), and 39 activation energies by 4% (0.28 eV, and 7). Denser k-points moved barriers and activation energies by under 1% on average, and δD's prefactor by up to twofold. Compounds' faces weren't tested so. A search can miss a lower form or route. ", "about": "As this defect travels it carries 1 Si atom the other way. A migration barrier is the highest saddle of the lowest route found on which the defect advances without end, over the lowest form that has the same atoms, which needn't lie on that route. How much it carries depends on its number too, so the activation energy adds its formation energy, with atoms taken from or given to the bulk. That is an effective energy at 300 °C, with the chemical potentials that the bulk's single defects set at the exact composition. δD is its number per area in equilibrium, with its vibrations' entropy, times its diffusion coefficient and an atom's volume, on a terrace with no steps or thermal expansion. Neither δD nor the activation energy is given where it forms for under 0.15 eV in this slab, since a face with so cheap a defect wouldn't stay in this form. Rates are from classical harmonic transition-state theory, with the forms in equilibrium with each other, and are poor for barriers under about 0.15 eV. All methods use r²SCAN's vibrations of all the free atoms, in which any mode under 1.0 THz counts as that, but for a saddle's unstable one. Diffusion is that of a walk on the listed hops. A hop with no prefactor of its own takes that of r²SCAN's limiting one, and a form with no vibrations of its own takes the entropy of r²SCAN's lowest. The walk's count of parallel paths can be threefold off. The temperatures stand for a working chip, an accelerated test and the hottest step in making its wiring, at zero pressure. The current's force isn't calculated here. Lengths are in Å, volumes in Å³, charges in e and moments in μB. Bader charges are rough, and are left out where the program found their basins unstable.", "search": {"about": "The potential tried hops of near atoms of either element into an empty site, and of two in a chain where one alone fell back. The defect had to stay within about 5 Å across, with at most three further misplaced atoms or empty sites, and no deeper than 1.6 Å, not counting any rise of the reconstruction. That width left out its displaced neighbours. It sought no saddle over 7 eV. r²SCAN screened the likely hops by single points, and refined the lowest routes by climbing-image elastic bands.", "on the potential": {"forms": 89, "elastic bands": 693}, "in r²SCAN": {"single points": 16, "relaxations": 6, "elastic bands": 6}}, "effective formation energy of its lowest form, eV": {"r²SCAN": 0.15, "PBEsol": -0.15, "RPBE": 0.01, "spread": "0.30 eV, or 287% of their mean size"}, "supercell": [[10.9992, 9.2654, 0.0], [-10.9992, 9.2654, 0.0], [0.0, 0.0, 24.0]], "top layers of the clean face, in r²SCAN": {"Si": {"mean Bader charge": -0.45}, "Zr": {"mean Bader charge": 1.44}}, "forms, with energies over each method's lowest": [{"form": 1, "energy, eV": {"r²SCAN": 0.0, "PBEsol": 0.0, "RPBE": 0.0}, "in r²SCAN": {"parts": [{"part": "Si vacancy", "site's depth under the top": 0.0, "neighbours": {"Si": "1 at 1.91, 1 at 2.44, 1 at 3.00", "Zr": "2 at 3.01"}, "neighbours in the perfect cell": {"Si": "1 at 2.36, 2 at 2.43", "Zr": "2 at 3.01"}, "neighbours' mean Bader charges": {"Si": -0.5, "Zr": 1.5}}], "other atoms far off any site, with that distance": [["Si", 1.65], ["Si", 1.59], ["Si", 0.81], ["Si", 0.76], ["Si", 0.7]], "structure": {"elements, in order": "Si36Zr18Si41Zr18", "positions": [[0.9166, 7.8462, 6.5], [4.583, 7.8462, 6.5], [0.9166, 4.3774, 6.7831], [4.583, 4.3774, 6.7831], [2.7498, 3.1448, 7.7004], [-4.583, 12.4102, 7.7004], [2.7498, 8.9414, 7.9835], [6.4162, 8.9414, 7.9835], [0.9166, 0.7825, 9.4584], [-6.4162, 10.0479, 9.4584], [0.9166, 6.5791, 9.7415], [4.583, 6.5791, 9.7415], [-6.4162, 7.8462, 6.5], [-2.7498, 7.8462, 6.5], [4.583, 13.6428, 6.7831], [-2.7498, 4.3774, 6.7831], [6.4162, 12.4102, 7.7004], [-0.9166, 3.1448, 7.7004], [-4.583, 8.9414, 7.9835], [-0.9166, 8.9414, 7.9835], [4.583, 10.0479, 9.4584], [8.2494, 10.0479, 9.4584], [-6.4162, 6.5791, 9.7415], [-2.7498, 6.5791, 9.7415], [8.2494, 7.8462, 6.5], [0.9166, 17.1116, 6.5], [-2.7498, 13.6428, 6.7831], [0.9166, 13.6428, 6.7831], [-0.9166, 12.4102, 7.7004], [2.7498, 12.4102, 7.7004], [10.0826, 8.9414, 7.9835], [-8.2494, 8.9414, 7.9835], [-2.7498, 10.0479, 9.4584], [0.9166, 10.0479, 9.4584], [-2.7498, 15.8445, 9.7415], [0.9166, 15.8445, 9.7415], [0.9166, 1.3972, 6.7025], [-6.4162, 10.6626, 6.7025], [2.7498, 6.125, 7.781], [6.4162, 6.125, 7.781], [0.9166, 3.5989, 9.6609], [-6.4162, 12.8643, 9.6609], [4.583, 10.6626, 6.7025], [8.2494, 10.6626, 6.7025], [-4.583, 6.125, 7.781], [-0.9166, 6.125, 7.781], [4.583, 12.8643, 9.6609], [-2.7498, 3.5989, 9.6609], [-2.7498, 10.6626, 6.7025], [0.9166, 10.6626, 6.7025], [-0.9166, 15.3904, 7.781], [2.7498, 15.3904, 7.781], [-2.7498, 12.8643, 9.6609], [0.9166, 12.8643, 9.6609], [2.7497, 5.3617, 10.6597], [-4.5865, 14.6213, 10.6588], [-8.2456, 11.1078, 10.9256], [-4.5939, 11.1003, 10.9244], [0.938, 2.9561, 12.3224], [-6.4289, 12.1687, 12.4187], [0.9121, 8.7408, 12.842], [4.5831, 8.7402, 12.849], [2.7456, 7.6892, 13.8584], [6.4095, 7.6479, 13.8356], [6.3, 4.0334, 13.7669], [1.0192, 3.0482, 14.8599], [-8.1382, 13.2998, 13.7823], [-4.5789, 5.3581, 10.6505], [-0.9144, 5.3635, 10.6559], [6.4347, 11.1004, 10.9288], [-0.9026, 1.8271, 10.9444], [4.6159, 12.1619, 12.2722], [-2.7216, 2.9128, 12.3104], [-6.4395, 8.6519, 12.874], [-2.7438, 8.6813, 12.8078], [-4.5674, 7.6231, 13.8388], [-0.909, 7.6583, 13.8505], [-4.5939, 4.0213, 13.7669], [-0.8791, 4.0515, 13.7918], [4.1735, 12.8711, 14.5194], [-2.7358, 3.035, 14.8778], [-0.9203, 14.6249, 10.6472], [2.7497, 14.6167, 10.7107], [-0.9335, 11.0986, 10.9272], [2.7475, 11.1341, 10.9591], [-2.7952, 12.2171, 12.3125], [0.8819, 12.1635, 12.2707], [8.2561, 8.6922, 12.8186], [-10.0672, 8.6343, 12.8321], [-0.9251, 16.8966, 13.8457], [-8.2592, 7.6139, 13.9675], [-0.9306, 13.2884, 13.7825], [2.7418, 14.774, 15.0006], [-2.8447, 12.3168, 14.8473], [1.303, 12.8693, 14.5208], [2.7476, 8.3278, 10.8041], [6.4213, 8.3144, 10.79], [0.9223, 5.819, 12.6273], [4.5743, 5.834, 12.6229], [-8.3008, 10.4867, 13.5795], [-4.5435, 10.499, 13.5783], [-4.5842, 8.3018, 10.7924], [-0.9173, 8.3129, 10.79], [-6.3824, 5.7849, 12.6434], [-2.7437, 5.7925, 12.6374], [6.4709, 10.5344, 13.6135], [-0.8878, 1.2584, 13.6246], [-0.9171, 17.5659, 10.7843], [-8.2491, 8.3128, 10.786], [-2.7535, 15.0594, 12.6219], [0.8747, 15.0454, 12.6439], [-0.9828, 10.5461, 13.6104], [2.7461, 10.6113, 13.6325]]}}}, {"form": 2, "energy, eV": {"r²SCAN": 0.11, "PBEsol": 0.21, "RPBE": 0.14}, "in r²SCAN": {"parts": [{"part": "Si vacancy", "site's depth under the top": 0.0}], "other atoms far off any site, with that distance": [["Si", 1.59], ["Si", 0.72]], "its vibrations' entropy over form 1's, in k": 0.6, "its share of these defects at 300 °C": 0.17}}, {"form": 3, "energy, eV": {"r²SCAN": 0.16, "PBEsol": 0.29, "RPBE": 0.21}, "in r²SCAN": {"parts": [{"part": "Si vacancy", "site's depth under the top": 1.2}], "other atoms far off any site, with that distance": [["Si", 1.6], ["Si", 1.6], ["Si", 0.85], ["Si", 0.85], ["Si", 0.66], ["Si", 0.66]]}}, {"form": 4, "energy, eV": {"r²SCAN": 0.19, "PBEsol": 0.43, "RPBE": 0.28}, "in r²SCAN": {"parts": [{"part": "Si vacancy", "site's depth under the top": 0.0}]}}], "hops, with energies likewise": [{"hop": 1, "from form": 2, "to form": 4, "moves": ["Si goes 1.75 Å, from off the sites to Si's site"], "saddle, eV": {"r²SCAN": 0.25, "PBEsol": 0.4, "RPBE": 0.3}, "r²SCAN Vineyard prefactor from form 1, THz": 6.3}, {"hop": 2, "from form": 3, "to form": 1, "moves": ["Si goes 1.75 Å, from Si's site to Si's site"], "saddle, eV": {"r²SCAN": 0.22, "PBEsol": 0.27, "RPBE": 0.24}}, {"hop": 3, "from form": 3, "to form": 1, "moves": ["Si goes 1.75 Å, from Si's site to Si's site"], "saddle, eV": {"r²SCAN": 0.22, "PBEsol": 0.27, "RPBE": 0.24}}, {"hop": 4, "from form": 2, "to form": 1, "moves": ["Si goes 1.82 Å, from Si's site to off the sites"], "saddle, eV": {"r²SCAN": 0.51, "PBEsol": 0.51, "RPBE": 0.5}, "r²SCAN Vineyard prefactor from form 1, THz": 12.0}], "directions": {"along [001]": {"the hops in one period of r²SCAN's route, each in some orientation and sense": [4, 2, 3, 4, 1, 1], "limiting hop": {"r²SCAN": 4, "PBEsol": 4, "RPBE": 4}, "migration barrier, eV": {"r²SCAN": 0.51, "PBEsol": 0.51, "RPBE": 0.5, "spread": "0.01 eV, or 3% of their mean size"}, "activation energy, with its formation, eV": {"r²SCAN": 0.66}, "rates": {"r²SCAN unstable mode, i THz": 4.1, "r²SCAN Vineyard prefactor from form 1, in the fixed cell, THz": 12.0, "log10 of the passages over one such saddle each way, per second, over the number of defects in the lowest form": {"100 °C": {"r²SCAN": 6.1, "PBEsol": 6.2, "RPBE": 6.3, "spread": 0.2}, "300 °C": {"r²SCAN": 8.5, "PBEsol": 8.6, "RPBE": 8.7, "spread": 0.2}, "400 °C": {"r²SCAN": 9.2, "PBEsol": 9.2, "RPBE": 9.3, "spread": 0.1}}}, "log10 of the defect's own diffusion coefficient at 300 °C, in cm²/s": {"r²SCAN": -6.4, "PBEsol": -6.4, "RPBE": -6.3}, "log10 of δD, in cm³/s": {"100 °C": {"r²SCAN": -19.1, "spread": 0.0}, "300 °C": {"r²SCAN": -15.9, "spread": 0.0}, "400 °C": {"r²SCAN": -15.1, "spread": 0.0}}, "limiting saddle, in r²SCAN": {"moving atoms": [{"element": "Si", "off the straight line": 0.03, "neighbours": {"Si": "1 at 2.34, 1 at 2.36, 1 at 2.90", "Zr": "1 at 2.74, 1 at 2.81"}, "Bader charge": -0.43}], "structure": {"elements, in order": "Si36Zr18Si41Zr18", "positions": [[0.9166, 7.8462, 6.5], [4.583, 7.8462, 6.5], [0.9166, 4.3774, 6.7831], [4.583, 4.3774, 6.7831], [2.7498, 3.1448, 7.7004], [-4.583, 12.4102, 7.7004], [2.7498, 8.9414, 7.9835], [6.4162, 8.9414, 7.9835], [0.9166, 0.7825, 9.4584], [-6.4162, 10.0479, 9.4584], [0.9166, 6.5791, 9.7415], [4.583, 6.5791, 9.7415], [-6.4162, 7.8462, 6.5], [-2.7498, 7.8462, 6.5], [4.583, 13.6428, 6.7831], [-2.7498, 4.3774, 6.7831], [6.4162, 12.4102, 7.7004], [-0.9166, 3.1448, 7.7004], [-4.583, 8.9414, 7.9835], [-0.9166, 8.9414, 7.9835], [4.583, 10.0479, 9.4584], [8.2494, 10.0479, 9.4584], [-6.4162, 6.5791, 9.7415], [-2.7498, 6.5791, 9.7415], [8.2494, 7.8462, 6.5], [0.9166, 17.1116, 6.5], [-2.7498, 13.6428, 6.7831], [0.9166, 13.6428, 6.7831], [-0.9166, 12.4102, 7.7004], [2.7498, 12.4102, 7.7004], [10.0826, 8.9414, 7.9835], [-8.2494, 8.9414, 7.9835], [-2.7498, 10.0479, 9.4584], [0.9166, 10.0479, 9.4584], [-2.7498, 15.8445, 9.7415], [0.9166, 15.8445, 9.7415], [0.9166, 1.3972, 6.7025], [-6.4162, 10.6626, 6.7025], [2.7498, 6.125, 7.781], [6.4162, 6.125, 7.781], [0.9166, 3.5989, 9.6609], [-6.4162, 12.8643, 9.6609], [4.583, 10.6626, 6.7025], [8.2494, 10.6626, 6.7025], [-4.583, 6.125, 7.781], [-0.9166, 6.125, 7.781], [4.583, 12.8643, 9.6609], [-2.7498, 3.5989, 9.6609], [-2.7498, 10.6626, 6.7025], [0.9166, 10.6626, 6.7025], [-0.9166, 15.3904, 7.781], [2.7498, 15.3904, 7.781], [-2.7498, 12.8643, 9.6609], [0.9166, 12.8643, 9.6609], [2.7587, 5.3593, 10.6507], [-4.5828, 14.6217, 10.6541], [-8.2415, 11.1057, 10.932], [-4.5893, 11.0988, 10.9237], [0.9653, 2.9298, 12.2701], [-6.4071, 12.1631, 12.4042], [0.9006, 8.7104, 12.8685], [4.5858, 8.756, 12.8381], [2.7637, 7.688, 13.8523], [6.4118, 7.6631, 13.8319], [2.9457, 4.0417, 13.8055], [0.9348, 3.2174, 14.6625], [-4.6958, 13.2971, 13.7629], [-4.585, 5.3579, 10.6419], [-0.9116, 5.3585, 10.6829], [6.4245, 11.0984, 10.9352], [-0.9042, 1.8567, 10.9709], [4.5942, 12.1637, 12.2696], [-2.7586, 2.8901, 12.2598], [-6.445, 8.6655, 12.8691], [-2.7329, 8.6571, 12.8274], [-4.5785, 7.6141, 13.8242], [-0.9112, 7.6082, 13.9065], [-4.6488, 4.0332, 13.753], [-0.841, 4.7514, 14.391], [4.1413, 12.8765, 14.5224], [-2.6261, 3.2564, 14.6588], [-0.9213, 14.6301, 10.6482], [2.7434, 14.6173, 10.7094], [-0.9326, 11.0942, 10.9289], [2.7423, 11.1315, 10.9589], [-2.788, 12.2177, 12.313], [0.8792, 12.1646, 12.2671], [8.2519, 8.7274, 12.8278], [-10.0683, 8.6653, 12.8391], [-0.9276, 16.9286, 13.8471], [-8.2663, 7.6255, 13.9645], [-0.9439, 13.2858, 13.7815], [2.7131, 14.7814, 14.996], [-2.8524, 12.3094, 14.8527], [1.2873, 12.8624, 14.5161], [2.7468, 8.3307, 10.8025], [6.4182, 8.3165, 10.7882], [0.9732, 5.8116, 12.6253], [4.5913, 5.8434, 12.6176], [-8.2833, 10.5035, 13.5862], [-4.5318, 10.4912, 13.5729], [-4.5833, 8.3035, 10.7923], [-0.9159, 8.3046, 10.8046], [-6.399, 5.7906, 12.6358], [-2.7819, 5.7765, 12.6321], [6.4441, 10.5542, 13.6222], [-0.8862, 1.2884, 13.6239], [-0.9171, 17.5842, 10.7941], [-8.2474, 8.3129, 10.7874], [-2.7506, 15.0725, 12.6261], [0.8631, 15.0591, 12.6474], [-0.9795, 10.5436, 13.6181], [2.7311, 10.6076, 13.6328]]}}}, "across [001]": "The search found no route that advances without end."}, "for reference, copper's vacancy on (111), calculated alike": {"migration barrier, eV": {"r²SCAN": 0.74, "PBEsol": 0.75, "RPBE": 0.63}, "activation energy, with its formation, eV": {"r²SCAN": 1.61, "PBEsol": 1.68, "RPBE": 1.35}}, "doubts": ["No wider cell was run, for its cost.", "Some of these results are doubtful; see the notes after them."], "notes_on_the_results": {"doubts": ["Its lowest form, or one on its route, disturbs atoms half a cell apart, and so feels its own image. A larger cell could change its energies by more than in our tests. ", "In r²SCAN the Si adatom on (130) forms for under 0.15 eV, so in equilibrium this face wouldn't stay in this form."]}, "run_times": ["r²SCAN relaxation of the crystal, and its stresses in each functional, in the DFT code (6 atoms): 92 s on 16 vCPUs (AMD EPYC).", "r²SCAN relaxation of the clean face in the DFT code (38 atoms): 19 s on 16 vCPUs (Intel Xeon).", "r²SCAN relaxation, 7 runs (113 to 114 atoms): 10 to 13 s each on one H100.", "r²SCAN single point, with a search for lower electronic states, in the DFT code, 9 runs (113 to 114 atoms): 19 to 29 s each on one H100.", "PBEsol single point, with a search for lower electronic states, in the DFT code, 9 runs (113 to 114 atoms): 15 to 23 s each on one H100.", "RPBE single point, with a search for lower electronic states, in the DFT code, 9 runs (113 to 114 atoms): 15 to 28 s each on one H100.", "r²SCAN vibrations in the DFT code (114 atoms): 102 s on one H100.", "search for forms and paths on a learned potential (113 atoms): 6,355 s on 16 vCPUs (Intel Xeon).", "r²SCAN single points on proposed structures in the DFT code, 5 runs (113 atoms): 9 to 18 s each on one H100.", "r²SCAN climbing-image elastic band in the DFT code, 6 runs (113 atoms): 22 to 34 s each on one H100.", "r²SCAN vibrations, for some of the atoms, in the DFT code, 8 runs (113 atoms): 98 to 146 s each on one H100.", "search for forms and paths on a learned potential (113 atoms): 7,203 s on 32 vCPUs (AMD EPYC)."]}